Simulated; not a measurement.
{"formula": "TiRh2", "space_group": "Cmmm", "property": "plasma frequency and Fermi velocity", "method": {"name": "r²SCAN", "program": "The DFT code and BoltzTraP2 26.3.1", "known_error": "In our tests on 28 metals, its plasma frequencies missed the measured ones by 13% in the median and were mostly too high, most of all in the magnets Fe and FeSn, at 1.7 and 2.6 times the measured."}, "notes": ["BoltzTraP2 interpolated the bands from 1017 irreducible k-points. The sums over the Fermi surface are at 300 K, without spin–orbit coupling. The plasma frequency is Drude's, unscreened. All electrons are taken to have one mean free path λ, which isn't calculated. Correlations that make electrons heavier are left out."], "caution": "The crystal's structure or ground state is in some doubt; see the notes after the results.", "values": {"plasma_frequency_eV": 4.8, "rms_fermi_velocity_1e5_m_per_s": 4.3, "resistivity_times_mean_free_path_1e-16_ohm_m2": 9.85, "lowest_plasma_frequency_eV": 3.55, "highest_plasma_frequency_eV": 5.57, "resistivity_times_mean_free_path_along_best_axis_1e-16_ohm_m2": 7.49, "resistivity_times_mean_free_path_along_worst_axis_1e-16_ohm_m2": 17.4}, "structure": {"cell": {"a": 3.852, "b": 11.913, "c": 3.722}, "sites": [["Ti", "4i", 0, 0.3472, 0], ["Rh", "2a", 0, 0, 0], ["Rh", "2c", 0.5, 0, 0.5], ["Rh", "4j", 0, 0.167, 0.5]], "relaxed_in": "r²SCAN", "starting_structure": "a calculated one from the Alexandria database"}, "ground_state": {"method": "r²SCAN", "program": "dft", "energy_above_hull_meV_per_atom": 28, "magnetic_order": "none"}, "notes_on_the_results": {"notes": ["The plasma frequency is 5.57 eV along a, 5.04 along c and 3.55 along b, with a root mean square of 4.80. On their own k-mesh, these sums have 0.68 states per eV and atom at the Fermi level.", "The resistivity times λ is 7.49 × 10⁻¹⁶ Ω m² along a, 8.82 along c and 17.4 along b, with a harmonic mean of 9.85.", "The remaining notes are on the crystal's structure and ground state.", "The crystal lies 28 meV per atom above another structure of this formula, one from OQMD in space group Pnma."]}, "run_times": {"this_property": ["r²SCAN single point with band energies, 3 runs (6 atoms, 540 k-points): from 28 s (bands at 156 k-points) to 37 s (bands at 320 k-points) on 4 vCPUs (Intel Xeon), summing to 98 s.", "r²SCAN single point with band energies, 2 runs (6 atoms, 540 k-points): 8 s (bands at 375 k-points) and 10 s (bands at 1,017 k-points) on 16 vCPUs.", "BoltzTraP2, band interpolation and Boltzmann transport, 3 runs (6 atoms, 7 bands): from 5 s (156 irreducible k-points) to 9 s (1,017 irreducible k-points) on 4 vCPUs (AMD EPYC), summing to 19 s.", "Together these used 13 vCPU-minutes."]}}